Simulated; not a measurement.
{"formula": "SrCaZnSbAs", "space_group": "Cmc2_1", "property": "effective masses", "method": {"name": "r²SCAN+rVV10 without spin–orbit coupling or phonons, as the bare bands' conductivity masses, averaged over each edge's carriers at 300 K", "program": "The DFT code and BoltzTraP2 26.3.1", "known_error": "In our tests against HSE06 with spin–orbit coupling, r²SCAN's mean masses were 8% off for the electrons of 12 semiconductors and 13% off for the holes of nine, which were mostly too light."}, "notes": ["A carrier's mass is the harmonic mean over directions.", "The distance to the next band is the least at one k-point, among the states within 0.1 eV of the edge.", "Spin–orbit coupling on its heavy atoms can change the masses markedly.", "Coordinates of k are in the reciprocal axes of the conventional cell.", "The remaining notes are on the crystal's structure and ground state.", "Without spin–orbit coupling, a narrow gap in r²SCAN+rVV10 of a compound of Sb, Te, Hg or Tl can be too wide as well as too narrow.", "With spin–orbit coupling a gap in r²SCAN+rVV10 is usually too narrow, so it needn't be nearer the real one than the gap without."], "values": {"electron_mass_mₑ": 0.33, "electron_masses_by_direction_mₑ": {"along a": 0.15, "along c": 0.77, "along b": 1.1}, "electron_density_of_states_mass_mₑ": 0.48, "effective_density_of_conduction_states_at_300_K_per_cm3": 8.3e+18, "conduction_bottom_at": "zone-boundary point k = (0, 1, 0)", "distance_to_the_next_conduction_band_eV": 1.31, "hole_mass_mₑ": 0.33, "hole_masses_by_direction_mₑ": {"along a": 0.2, "along b": 0.47, "along c": 0.5}, "hole_density_of_states_mass_mₑ": 0.38, "effective_density_of_valence_states_at_300_K_per_cm3": 5.8e+18, "valence_top_at": "Γ", "distance_to_the_next_valence_band_eV": 0.03}, "structure": {"cell": {"a": 4.406, "b": 17.424, "c": 6.981}, "sites": [["Sr", "4a", 0, 0.1928, 0], ["Ca", "4a", 0, 0.0167, 0.2731], ["Zn", "4a", 0, 0.4113, 0.1219], ["Sb", "4a", 0, 0.165, 0.516], ["As", "4a", 0, 0.4427, 0.4902]], "relaxed_in": "r²SCAN+rVV10", "starting_structure": "a calculated one from the Open Quantum Materials Database"}, "ground_state": {"method": "r²SCAN+rVV10", "program": "dft", "energy_above_hull_meV_per_atom": 0, "magnetic_order": "none"}, "run_times": {"this_property": ["r²SCAN+rVV10 single point with band energies, 6 runs (10 atoms, 120 k-points): from 10 s (bands at 42 k-points) to 26 s (bands at 250 k-points) on 16 vCPUs (AMD EPYC), summing to 1.9 min.", "BoltzTraP2, band interpolation and Boltzmann transport (10 atoms, 4 bands, 582 irreducible k-points): 18 s on 4 vCPUs (AMD EPYC).", "Together these used 32 vCPU-minutes."]}}